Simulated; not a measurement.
{"formula": "AgTe2Se4", "space_group": "P-1", "property": "electric field gradients and quadrupole couplings", "method": {"name": "r²SCAN+rVV10", "program": "dft", "known_error": "In our tests on 74 crystals, 83 quadrupole couplings of various elements lay typically 10% from the measured ones, and within 25% four times in five, though small ones can be far off."}, "notes": ["The gradients are for atoms at rest. Vzz is the tensor's principal value of largest size. A site's number counts its element's sites in the structure's order.", "Spin–orbit coupling is left out, which can move the gradients at and beside Te. In our tests it moved some heavy elements' by next to nothing, and Bi's in Bi₂Se₃ by over half."], "caution": "Some of these results are doubtful; see the notes after them.", "values": {"sites": {"Ag": {"Vzz_1e21_V_per_m2": -6.2, "asymmetry": 0.29, "Vzz_axis": "towards a neighbouring Se"}, "Te1": {"Vzz_1e21_V_per_m2": -5.58, "asymmetry": 0.8}, "Te2": {"Vzz_1e21_V_per_m2": -64.4, "asymmetry": 0.08}, "Se1": {"Vzz_1e21_V_per_m2": 6.67, "asymmetry": 0.56}, "Se2": {"Vzz_1e21_V_per_m2": -9.83, "asymmetry": 0.72}}}, "structure": {"cell": {"a": 4.094, "b": 6.833, "c": 7.122, "alpha": 71.03, "beta": 84.17, "gamma": 88.77}, "sites": [["Ag", "1a", 0, 0, 0], ["Te", "1e", 0.5, 0.5, 0], ["Te", "1g", 0, 0.5, 0.5], ["Se", "2i", 0.0303, 0.7393, 0.7496], ["Se", "2i", 0.4412, 0.7758, 0.2198]], "relaxed_in": "r²SCAN+rVV10", "starting_structure": "a calculated one from the Alexandria database"}, "ground_state": {"method": "r²SCAN+rVV10", "program": "dft", "energy_above_hull_meV_per_atom": 65, "magnetic_order": "none"}, "notes_on_the_results": {"notes": ["By Löwdin's projections, Ag's d orbitals hold 9.81 electrons, and dxy + dx²−y² − (dxz + dyz)/2 − dz² is +0.06, with z along the axis of Vzz. These counts move charge from anions to cations, so they compare only between sites with like neighbours, and to about 0.03 electron. A positive imbalance makes Vzz more positive, but uneven p orbitals, which aren't counted, often outweigh it.", "At Te1, Te2, Se1 and Se2, a coarser mesh of k-points may change the gradient by up to a quarter, or by 0.04 × 10²¹ V/m² where it is small.", "Where the asymmetry is near 1, Vzz's sign and axis say little."]}, "run_times": {"this_property": ["r²SCAN+rVV10 single point with electric field gradients, 2 runs (7 atoms): 30 s (1,008 k-points) and 66 s (2,160 k-points) on 16 vCPUs (AMD EPYC).", "r²SCAN+rVV10 single point (7 atoms, 480 k-points): 29 s on 16 vCPUs (AMD EPYC).", "Together these used 33 vCPU-minutes."]}}